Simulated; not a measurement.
{"formula": "BaZnOS", "space_group": "Cmcm", "property": "dielectric response", "method": {"name": "r²SCAN perturbation theory, at 0 K", "program": "dft", "known_error": "In our tests against measurements, in r²SCAN, electronic permittivities of main-group and closed-shell compounds were typically 4% too high (65 crystals), and static ones under 20 were 4% off (85, mostly measured at room temperature)."}, "notes": ["The indices and the reflectance, at normal incidence, hold well below the gap and above the vibrations, and the polarisability is by Clausius and Mossotti's relation. A single permittivity is a mean over directions, and the single index and the reflectance follow from the mean electronic permittivity. The principal indices are listed lowest first, and the birefringence is their spread.", "Tensors have x along a and y in the plane of a and b, and a Born tensor is that of the atom at its site's listed position, with a row for each direction of the field.", "The listed frequencies are harmonic, at Γ and transverse, with each degenerate set given once. Stability away from Γ wasn't calculated.", "The remaining notes are on the crystal's structure and ground state.", "The gap in r²SCAN is typically 20 to 30% too narrow, by our tests."], "structure": {"cell": {"a": 3.955, "b": 12.904, "c": 6.125}, "sites": [["Ba", "4c", 0, 0.3926, 0.25], ["Zn", "4c", 0, 0.0971, 0.25], ["O", "4a", 0, 0, 0], ["S", "4c", 0, 0.6918, 0.25]], "relaxed_in": "r²SCAN", "starting_structure": "a measured one from the Crystallography Open Database"}, "values": {"static_permittivity": 15.2, "electronic_permittivity": 4.76, "ionic_permittivity": 10.4, "refractive_index": 2.18, "principal_refractive_indices": [2.109, 2.159, 2.272], "birefringence": 0.163, "reflectance_below_the_gap": 0.138, "electronic_polarisability_Å3_per_formula_unit": 10.4, "static_permittivity_tensor": [[17.2, 0, 0], [0, 12.5, 0], [0, 0, 15.8]], "electronic_permittivity_tensor": [[5.16, 0, 0], [0, 4.66, 0], [0, 0, 4.45]], "born_charges_e": [{"site": "Ba", "mean": 2.71, "tensor": [[2.63, 0, 0], [0, 2.75, 0], [0, 0, 2.74]]}, {"site": "Zn", "mean": 1.99, "tensor": [[2.24, 0, 0], [0, 1.88, 0], [0, 0, 1.84]]}, {"site": "O", "mean": -2.53, "tensor": [[-2.21, 0, 0], [0, -2.56, -0.4], [0, -0.51, -2.82]]}, {"site": "S", "mean": -2.16, "tensor": [[-2.66, 0, 0], [0, -2.07, 0], [0, 0, -1.76]]}], "infrared_active_frequencies_cm-1": [93, 111, 129, 143, 171, 197, 245, 294, 310, 490, 608], "permittivity_that_each_adds": [1.32, 1.32, 1.36, 0.08, 2.06, 2.32, 0.98, 0.36, 0.17, 0.32, 0.11], "other_optical_frequencies_cm-1": [69, 90, 91, 121, 184, 190, 191, 210, 282, 300], "highest_polar_longitudinal_frequency_cm-1": 634}, "ground_state": {"method": "r²SCAN", "program": "dft", "energy_above_hull_meV_per_atom": 0, "magnetic_order": "none"}, "notes_on_the_results": {"notes": ["Of the 10.4 that the ions add to the mean permittivity, 2.32 comes from the vibration at 197 cm⁻¹ (kinetic energy 82% O and 17% Zn), 2.06 from that at 171 cm⁻¹ (51% S, 27% O and 19% Zn) and 1.36 from that at 129 cm⁻¹ (45% Ba, 33% Zn and 16% S). The lowest vibration that adds 0.1 or more is at 93 cm⁻¹ (49% O, 27% Zn and 17% Ba), and adds 1.32. The polar vibrations' mean frequency, weighted by what each adds and taken over inverse squares, is 144 cm⁻¹.", "The lowest optical vibration's kinetic energy is 97% Ba, and the highest one's 95% O.", "The structure's symmetry forbids piezoelectricity."]}, "run_times": {"this_property": ["r²SCAN DFPT Γ-point phonons, permittivity and Born charges with their ground state (8 atoms, 120 k-points, 480-point k-mesh for the field's response in a reduced basis): 3.2 min on 16 vCPUs (Intel Xeon)."]}}